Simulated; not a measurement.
{"formula": "RbTlMgCl4", "space_group": "P2_1/m", "property": "effective masses", "method": {"name": "r²SCAN+rVV10 without spin–orbit coupling or phonons, as the bare bands' conductivity masses, averaged over each edge's carriers at 300 K", "program": "The DFT code and BoltzTraP2 26.3.1", "known_error": "Without spin–orbit coupling, masses in compounds of Tl, Pb, Bi, Po or At can be far off, and in our tests on two lead chalcogenides were about four times the measured ones or more."}, "notes": ["A carrier's mass is the harmonic mean over directions.", "The distance to the next band is the least at one k-point, among the states within 0.1 eV of the edge.", "Spin–orbit coupling on its heavy atoms can change the masses markedly.", "Coordinates of k are in the reciprocal axes of the conventional cell.", "The remaining notes are on the crystal's structure and ground state.", "Without spin–orbit coupling, the gap in r²SCAN+rVV10 of a halide of Tl or Pb is typically about 10% too narrow.", "With spin–orbit coupling a gap in r²SCAN+rVV10 is usually too narrow, so it needn't be nearer the real one than the gap without."], "values": {"electron_mass_mₑ": 0.8, "electron_masses_by_direction_mₑ": {"at 5° from a": 0.57, "along b": 0.58, "at 5° from the normal to the ab plane": 3.7}, "electron_density_of_states_mass_mₑ": 1.6, "effective_density_of_conduction_states_at_300_K_per_cm3": 4.9e+19, "conduction_bottom_at": "near k = (0.5, 0.3, 0)", "distance_to_the_next_conduction_band_eV": 0.23, "hole_mass_mₑ": 2.3, "hole_masses_by_direction_mₑ": {"at 7° from a": 0.97, "along b": 6.8, "at 7° from the normal to the ab plane": 8.2}, "hole_density_of_states_mass_mₑ": 5.2, "effective_density_of_valence_states_at_300_K_per_cm3": 2.9e+20, "valence_top_at": "near k = (0.5, 0.13, 0)", "distance_to_the_next_valence_band_eV": 0.0}, "structure": {"cell": {"a": 6.645, "b": 7.068, "c": 9.456, "beta": 111.52}, "sites": [["Rb", "2e", 0.1725, 0.25, 0.4102], ["Tl", "2e", 0.3265, 0.25, 0.9797], ["Mg", "2e", 0.705, 0.25, 0.7849], ["Cl", "2e", 0.8846, 0.25, 0.0489], ["Cl", "2e", 0.941, 0.25, 0.6573], ["Cl", "4f", 0.524, 0.4914, 0.2823]], "relaxed_in": "r²SCAN+rVV10", "starting_structure": "a calculated one from the Alexandria database"}, "ground_state": {"method": "r²SCAN+rVV10", "program": "dft", "energy_above_hull_meV_per_atom": 55, "magnetic_order": "none"}, "run_times": {"this_property": ["r²SCAN+rVV10 single point with band energies, 6 runs (14 atoms, 24 k-points): from 8 s (bands at 48 k-points) to 33 s (bands at 320 k-points) on 16 vCPUs (Intel Xeon), summing to 2.2 min.", "r²SCAN+rVV10 single point with band energies (14 atoms, 24 k-points, bands at 2 k-points): 20 s on 4 vCPUs (Intel Xeon).", "BoltzTraP2, band interpolation and Boltzmann transport (14 atoms, 4 bands, 649 irreducible k-points): 23 s on 4 vCPUs (AMD EPYC).", "Together these used 38 vCPU-minutes."]}}